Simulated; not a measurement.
{"formula": "Sr3NpO6", "space_group": "R-3", "property": "electric field gradients and quadrupole couplings", "method": {"name": "r²SCAN+U (U = 1 eV on Np)", "program": "dft", "known_error": "In our tests on 74 crystals, none a known magnet or with a U, 83 quadrupole couplings lay typically 10% from the measured ones, but small ones can be far off, and in four salts with nearly degenerate d orbitals Fe's Mössbauer splittings were mostly 1.6 to 3 times too large."}, "notes": ["The gradients are for atoms at rest. Vzz is the tensor's principal value of largest size. A coupling is the size of eQVzz/h, for the isotope's tabulated quadrupole moment Q (Stone, IAEA, INDC(NDS)-0833, 2021). A site's number counts its element's sites in the structure's order.", "Spin–orbit coupling is left out, which can move the gradients at and beside Np. In our tests it moved some heavy elements' by next to nothing, and Bi's in Bi₂Se₃ by over half.", "The gradients are those of the magnetic state, whose order, uneven filling of the orbitals or slight distortion can give a site a gradient or an asymmetry that the structure's symmetry forbids. Where it makes a site's atoms differ, the largest is given. An NQR line leaves out the hyperfine field of that order, which would split it.", "The remaining notes are on the crystal's structure and ground state.", "The ground state's moments on neptunium are the spins alone, without the orbital moments that spin–orbit coupling brings. The real moments on neptunium, and their order, may be quite different, or they may vanish.", "With spin–orbit coupling a gap in r²SCAN+U is usually too narrow, so it needn't be nearer the real one than the gap without.", "r²SCAN+U can choose the wrong magnetic order, or give one to a crystal that really has none."], "caution": "The crystal's structure or ground state is in some doubt; see the notes after the results.", "structure": {"cell": {"a": 10.07, "c": 11.851}, "sites": [["Sr", "18f", 0.038, 0.2678, 0.2101], ["Np", "3a", 0, 0, 0], ["Np", "3b", 0, 0, 0.5], ["O", "18f", 0.0256, 0.1749, 0.8935], ["O", "18f", 0.0287, 0.1889, 0.4079]], "relaxed_in": "r²SCAN+U (U = 1 eV on Np)", "starting_structure": "a calculated one from the Alexandria database"}, "values": {"sites": {"Sr": {"Vzz_1e21_V_per_m2": -3.86, "asymmetry": 0.25, "isotope": "87Sr", "quadrupole_coupling_size_MHz": 28.5, "highest_NQR_line_MHz": 4.72}, "Np1": {"Vzz_1e21_V_per_m2": null}, "Np2": {"Vzz_1e21_V_per_m2": null}, "O1": {"Vzz_1e21_V_per_m2": 2.29, "asymmetry": 0.21, "Vzz_axis": "towards a neighbouring Np", "isotope": "17O", "quadrupole_coupling_size_MHz": 1.42, "highest_NQR_line_MHz": 0.422}, "O2": {"Vzz_1e21_V_per_m2": 2.55, "asymmetry": 0.3, "Vzz_axis": "towards a neighbouring Np", "isotope": "17O", "quadrupole_coupling_size_MHz": 1.58, "highest_NQR_line_MHz": 0.465}}}, "ground_state": {"method": "r²SCAN+U", "program": "dft", "energy_above_hull_meV_per_atom": 0, "magnetic_order": "ferrimagnetic", "kind_of_order_is_decided_in_this_method": false}, "notes_on_the_results": {"notes": ["In 10²¹ V/m², Vzz comes out as −33.2 (asymmetry 0.00) at Np1 and +43.0 (asymmetry 0.00) at Np2. That isn't given as a value, since the f shell may be partly filled, and this calculation can't be relied on for which of its orbitals are filled.", "By Löwdin's projections, O1's p orbital along the axis of Vzz holds 1.54 electrons, and the two across it 1.65 each on average; O2's p orbital along the axis of Vzz holds 1.54 electrons, and the two across it 1.65 each on average. These counts move charge from anions to cations, so they compare only between sites with like neighbours, and to about 0.03 electron. In our tests an imbalance of under 0.2 electron followed the gradient poorly.", "The remaining notes are on the crystal's structure and ground state.", "The magnetic order is undecided, since the lowest states are too close to rank with confidence. Its opposed Np moments are equal, as in an antiferromagnet, and it counts as ferrimagnetic only because no symmetry relates their sites.", "The electrons with a U may settle in several states, and this is the lowest that a search found in this cell."]}, "run_times": {"this_property": ["r²SCAN+U single point with electric field gradients (20 atoms, 112 k-points, spin-polarised): 20 s on 16 vCPUs (AMD EPYC).", "r²SCAN+U single point (20 atoms, 112 k-points, spin-polarised): 56 s on 16 vCPUs (Intel Xeon).", "Together these used 20 vCPU-minutes."]}}